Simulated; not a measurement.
{"formula": "Rh9Ir2Pt", "space_group": "P4/mmm", "property": "electric field gradients and quadrupole couplings", "method": {"name": "r²SCAN", "program": "dft", "known_error": "In our tests on 74 crystals, 83 quadrupole couplings of various elements lay typically 10% from the measured ones, and within 25% four times in five, though small ones can be far off."}, "notes": ["Spin–orbit coupling is left out, which can move the gradients at and beside Ir and Pt. In our tests it moved some heavy elements' by next to nothing, and Bi's in Bi₂Se₃ by over half."], "caution": "Some of these results are doubtful; see the notes after them.", "values": {"sites": null}, "structure": {"cell": {"a": 3.817, "c": 11.463}, "sites": [["Rh", "1a", 0, 0, 0], ["Rh", "2e", 0, 0.5, 0.5], ["Rh", "2g", 0, 0, 0.3352], ["Rh", "4i", 0, 0.5, 0.1701], ["Ir", "2h", 0.5, 0.5, 0.3318], ["Pt", "1c", 0.5, 0.5, 0]], "relaxed_in": "r²SCAN", "starting_structure": "a calculated one from the Alexandria database"}, "ground_state": {"method": "r²SCAN", "program": "dft", "energy_above_hull_meV_per_atom": 4, "magnetic_order": "none"}, "notes_on_the_results": {"notes": ["The gradients are for atoms at rest. Vzz is the tensor's principal value of largest size, in 10²¹ V/m², and η its asymmetry. C_Q is the size of eQVzz/h, for ¹⁹¹Ir, which has spin 3/2 and Q = +816 mb (Stone, IAEA, INDC(NDS)-0833, 2021). A site's number counts its element's sites in the structure's order. None is given as a value, since a gradient at Ir didn't settle.", "The gradient at Ir didn't settle, since its Vzz of about −1.28 changes by 0.42 on a coarser mesh of k-points.", "Vzz at other sites: Rh1 +0.99, Rh2 +0.36, Rh3 −0.03, Rh4 +0.20, Pt +0.82. Vzz at Rh3, Rh4 and Pt is unsure, since it changes much with the k-points.", "At another element's site that isn't called unsure, a coarser mesh of k-points may change the gradient by up to a quarter, or by 0.04 × 10²¹ V/m² where it is small."]}, "run_times": {"this_property": ["r²SCAN single point with electric field gradients (12 atoms, 1,152 k-points, 800 eV cutoff): 42 s on 16 vCPUs (AMD EPYC).", "r²SCAN single point with electric field gradients (12 atoms, 486 k-points, 800 eV cutoff): 70 s on 4 vCPUs (Intel Xeon).", "Together these used 16 vCPU-minutes."]}}